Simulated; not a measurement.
{"formula": "CaPt2Ge2", "space_group": "P4/nmm", "property": "electric field gradients and quadrupole couplings", "method": {"name": "r²SCAN", "program": "dft", "known_error": "These runs use's own PAW data, which differ from the ground state's."}, "notes": ["The gradients are for atoms at rest. Vzz is the tensor's principal value of largest size. A coupling is the size of eQVzz/h, for the isotope's tabulated quadrupole moment Q (Stone, IAEA, INDC(NDS)-0833, 2021). A site's number counts its element's sites in the structure's order.", "Spin–orbit coupling is left out, which can move the gradients at and beside Pt. In our tests it moved some heavy elements' by next to nothing, and Bi's in Bi₂Se₃ by over half."], "caution": "Some of these results are doubtful; see the notes after them.", "values": {"sites": {"Ca": {"Vzz_1e21_V_per_m2": 0.76, "asymmetry": 0.0, "isotope": "43Ca", "quadrupole_coupling_size_MHz": 0.745, "highest_NQR_line_MHz": 0.16}, "Pt1": {"Vzz_1e21_V_per_m2": 6.68, "asymmetry": 0.0, "Vzz_axis": "along c"}, "Pt2": {"Vzz_1e21_V_per_m2": -4.95, "asymmetry": 0.0, "Vzz_axis": "along c (towards a neighbouring Ge)"}, "Ge1": {"Vzz_1e21_V_per_m2": -7.37, "asymmetry": 0.0, "isotope": "73Ge", "quadrupole_coupling_size_MHz": 34.9, "highest_NQR_line_MHz": 5.82}, "Ge2": {"Vzz_1e21_V_per_m2": -2.83, "asymmetry": 0.0, "isotope": "73Ge", "quadrupole_coupling_size_MHz": 13.4, "highest_NQR_line_MHz": 2.24}}}, "structure": {"origin_choice": 2, "cell": {"a": 4.302, "c": 10.15}, "sites": [["Ca", "2c", 0.25, 0.25, 0.2521], ["Pt", "2a", 0.75, 0.25, 0], ["Pt", "2c", 0.25, 0.25, 0.6274], ["Ge", "2b", 0.75, 0.25, 0.5], ["Ge", "2c", 0.25, 0.25, 0.8699]], "relaxed_in": "r²SCAN", "starting_structure": "a calculated one from the Open Quantum Materials Database"}, "ground_state": {"method": "r²SCAN", "program": "dft", "energy_above_hull_meV_per_atom": 15, "magnetic_order": "none"}, "notes_on_the_results": {"notes": ["At Pt2, a coarser mesh of k-points changes the gradient by 9%.", "By Löwdin's projections in the DFT code, Pt1's d orbitals hold 9.03 electrons, and dxy + dx²−y² − (dxz + dyz)/2 − dz² is −0.06, with z along the axis of Vzz; Pt2's d orbitals hold 8.98 electrons, and dxy + dx²−y² − (dxz + dyz)/2 − dz² is −0.07, with z along the axis of Vzz. These counts move charge from anions to cations, so they compare only between sites with like neighbours, and to about 0.03 electron. A positive imbalance makes Vzz more positive, but uneven p orbitals, which aren't counted, often outweigh it.", "The gradient at Pt1 and Pt2 is what is left of large parts that cancel.", "At Ca, Ge1 and Ge2, a coarser mesh of k-points may change the gradient by up to a quarter, or by 0.04 × 10²¹ V/m² where it is small.", "We haven't compared a gradient at Pt1 and Pt2 with measurement, so the known error doesn't cover it.", "The remaining notes are on the crystal's structure and ground state.", "The crystal lies 15 meV per atom above another structure of this formula, one from OQMD in space group P2_1/c."]}, "run_times": {"this_property": ["r²SCAN single point with electric field gradients (10 atoms, 2,250 k-points): 72 s on 4 vCPUs (Intel Xeon).", "r²SCAN single point with electric field gradients on a coarser k-mesh as a check (10 atoms, 968 k-points): 71 s on 4 vCPUs (Intel Xeon).", "r²SCAN single point (10 atoms, 486 k-points): 26 s on 4 vCPUs (AMD EPYC).", "Together these used 11 vCPU-minutes."]}}